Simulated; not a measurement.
{"material": "amorphous Si₆₈H₁₃N₁₂B₇ at 2.071 g/cm³", "family": "covalent amorphous films", "design": {"base": "Si", "second": "H", "second_percent": 13, "third": "B", "third_percent": 7, "fourth": "N", "fourth_percent": 12, "packing": 87}, "nominal_atomic_percent": {"B": 7.0, "H": 13.0, "N": 12.0, "Si": 68.0}, "method": "One cell of this glass, which learned potentials quenched from the melt and DFT then relaxed. One cell's values scatter about the glass's. Springs hindered gas molecules from forming while it was hot, and where there is Si they also hinder any O from bonding to C or H. The density is an input. So fast a quench leaves far more dangling bonds than a real film has, and the composition may really crystallise or unmix. VASP then calculated the cells in r²SCAN+rVV10 at one k-point, without spin. A cell counts as relaxed if no force is over 0.15 eV/Å. A learned potential proposes how the ions follow a strain or a field, and directions in which it slides are pinned. That can leave one cell's modulus a fifth too high. The moduli are Voigt's averages, an upper bound. Neighbours are counted within 0.4 Å of the sum of their covalent radii but not across four-membered rings, and their means are over the atoms other than hydrogen. The mean bond length averages each kind of bond's median, and leaves out bonds to hydrogen. The formation energy is from the elements' crystals and molecules, whose runs had their own cutoff and k-meshes, with no correction. The electrons' responses are plain r²SCAN's. The spectrum is of independent electrons on a finer mesh, with the empty bands raised by HSE06's shift. The index is at 633 nm, from ε∞ in a finite field, with that spectrum's dispersion. A defect's absorption can pull a cell's index below √ε∞.", "check_against_measurements": {"summary": "Against measurements on deposited films, at their measured densities, this method's mean error, and its root-mean-square error in a change, were: Young's modulus 15% high and 31% (9 cases, and 4 with no value); index 31% high and 76% (10 cases, and 7 with no value); dielectric constant κ 4% low and 23% (13 cases, and 1 with no value). Over amorphous materials of all sorts, they were 1% high and 2% for 50 bond lengths, and 1% high and 13% for 53 coordination numbers. The index did no better than predicting no change. No formation energy or thermal conductivity was compared.", "properties": {"Young's modulus": {"bar": "missed, with an error in a change of 31%, against a bar of 22% and 143% for predicting no change", "least_change_taken_as_resolved": "37%"}, "dielectric constant κ": {"bar": "missed, with an error in a change of 23%, against a bar of 15% and 40% for predicting no change", "least_change_taken_as_resolved": "27%"}, "mean bond length": {"bar": "missed, with an error in a change of 2.7% among films, against a bar of 2% and 22% for predicting no change", "least_change_taken_as_resolved": "4%"}, "mean coordination number": {"bar": "missed, with an error in a change of 13% (15% among films), against a bar of 10% and 69% for predicting no change", "least_change_taken_as_resolved": "17%"}}, "failed": {"refractive index": "an error in a change of 76%, against a bar of 3.5% and 18% for predicting no change"}}, "atoms_in_the_cell": {"B": 7, "H": 14, "N": 13, "Si": 74}, "density_g_per_cm3": 2.071, "youngs_modulus_gpa": 90.274, "mean_coordination": 3.745, "mean_bond_length_angstrom": 2.199, "formation_energy_ev_per_atom": 0.026, "pressure_gpa": -2.5, "static_dielectric_constant": 13.306, "refractive_index": 3.609, "bulk_modulus_gpa": 55.222, "shear_modulus_gpa": 36.77, "electronic_dielectric_constant": 11.285, "hse06_gap_between_levels_at_gamma_ev": 0.938, "failures": [], "structure_from_the_learned_potential": {"cubic_cell_side_angstrom": 12.352, "positions_angstrom": {"B": [[4.738, 5.899, 9.57], [3.903, 1.718, 4.822], [11.604, 3.434, 3.653], [1.149, 10.38, 1.233], [11.526, 5.585, 2.399], [11.947, 11.033, 2.197], [6.756, 0.008, 3.488]], "H": [[8.621, 3.897, 4.38], [11.654, 3.916, 1.168], [3.167, 4.502, 9.714], [4.256, 8.889, 1.638], [10.879, 2.901, 2.854], [1.884, 7.101, 0.576], [12.337, 8.368, 12.229], [1.647, 4.673, 1.762], [5.094, 4.98, 8.879], [11.093, 0.945, 0.104], [10.099, 2.458, 11.132], [11.384, 6.78, 2.42], [1.1, 3.995, 10.714], [1.64, 0.841, 3.14]], "N": [[5.006, 5.844, 10.972], [0.129, 11.332, 0.863], [1.84, 7.926, 10.419], [4.104, 7.016, 8.952], [7.603, 3.814, 6.82], [4.233, 8.495, 11.515], [3.728, 9.757, 9.078], [12.21, 2.636, 4.671], [2.134, 9.731, 0.384], [0.671, 10.123, 2.62], [11.38, 4.887, 1.171], [4.8, 11.129, 0.554], [11.82, 4.863, 3.596]], "Si": [[1.372, 7.941, 7.373], [0.885, 6.787, 9.47], [5.433, 6.793, 4.079], [5.0, 8.277, 5.892], [4.943, 12.064, 11.353], [1.704, 4.586, 9.476], [5.917, 2.553, 1.722], [0.34, 7.938, 5.28], [3.868, 9.648, 0.434], [5.712, 11.902, 7.058], [9.501, 10.604, 5.132], [1.282, 2.964, 7.827], [3.97, 2.906, 0.283], [1.142, 3.559, 5.541], [2.571, 0.395, 4.231], [11.023, 6.309, 10.378], [7.198, 9.282, 1.907], [3.094, 1.567, 8.447], [0.686, 11.832, 5.854], [7.59, 12.031, 5.365], [6.122, 3.316, 6.012], [9.013, 3.624, 5.797], [8.738, 8.396, 5.289], [8.427, 0.162, 2.312], [0.073, 5.597, 5.093], [10.477, 11.858, 3.314], [3.672, 6.883, 7.219], [8.007, 8.142, 10.244], [9.356, 1.297, 6.032], [7.064, 8.402, 6.996], [9.927, 10.653, 11.352], [7.881, 1.735, 0.699], [10.278, 8.589, 10.133], [11.689, 2.153, 8.926], [10.668, 5.134, 6.623], [7.159, 3.181, 10.328], [5.056, 7.101, 12.179], [10.47, 4.384, 8.853], [3.045, 4.268, 2.069], [8.317, 6.198, 1.422], [1.61, 12.091, 8.104], [5.129, 10.821, 9.269], [0.79, 0.636, 10.219], [9.038, 3.312, 11.755], [7.863, 6.682, 8.442], [7.649, 7.476, 3.403], [1.386, 9.773, 4.151], [10.113, 5.319, 0.076], [4.536, 6.11, 1.961], [3.484, 8.31, 9.963], [2.631, 10.026, 7.735], [7.238, 7.786, 0.085], [11.015, 10.927, 6.931], [11.722, 12.079, 11.863], [11.488, 1.039, 4.95], [5.565, 4.333, 11.645], [11.269, 8.819, 7.973], [8.57, 11.791, 9.717], [8.026, 4.319, 8.44], [6.415, 4.796, 1.414], [10.104, 0.471, 8.117], [1.448, 8.24, 12.082], [3.201, 3.557, 4.402], [4.671, 1.632, 6.712], [4.598, 5.1, 5.602], [5.554, 11.027, 2.31], [3.579, 10.704, 3.805], [9.029, 10.537, 1.218], [3.118, 1.281, 10.885], [9.766, 7.242, 7.053], [7.24, 9.907, 8.936], [7.061, 0.86, 10.996], [5.749, 1.758, 3.948], [4.221, 10.442, 5.991]]}}, "structure_relaxed_by_dft": {"cubic_cell_side_angstrom": 12.352, "positions_angstrom": {"B": [[4.814, 5.926, 9.586], [3.848, 1.867, 4.859], [11.61, 3.458, 3.666], [1.153, 10.389, 1.312], [11.481, 5.613, 2.442], [11.938, 11.073, 2.241], [6.702, 0.011, 3.53]], "H": [[8.561, 3.89, 4.346], [11.828, 3.992, 1.164], [3.241, 4.428, 9.587], [4.323, 8.89, 1.667], [10.881, 2.936, 2.864], [1.934, 7.056, 0.628], [12.347, 8.308, 12.295], [1.66, 4.791, 1.742], [5.17, 5.004, 8.895], [11.035, 0.913, 0.109], [10.056, 2.396, 11.119], [11.236, 6.79, 2.48], [1.246, 3.927, 10.744], [2.431, 1.063, 2.434]], "N": [[5.043, 5.855, 10.992], [0.149, 11.361, 0.919], [1.874, 7.917, 10.479], [4.175, 7.04, 8.97], [7.56, 3.761, 6.811], [4.254, 8.509, 11.552], [3.741, 9.769, 9.115], [12.226, 2.632, 4.679], [2.129, 9.697, 0.482], [0.651, 10.198, 2.723], [11.435, 4.927, 1.195], [4.793, 11.137, 0.578], [11.804, 4.892, 3.634]], "Si": [[1.589, 7.816, 7.388], [0.957, 6.764, 9.499], [5.443, 6.823, 4.049], [4.972, 8.334, 5.84], [4.928, 12.08, 11.379], [1.765, 4.561, 9.485], [5.86, 2.564, 1.7], [0.232, 8.023, 5.533], [3.872, 9.644, 0.475], [5.708, 11.935, 7.083], [9.416, 10.539, 5.121], [1.232, 2.962, 7.839], [3.927, 2.919, 0.259], [1.141, 3.607, 5.567], [3.078, 0.587, 3.705], [11.073, 6.248, 10.347], [7.238, 9.272, 1.922], [3.035, 1.549, 8.447], [0.485, 11.706, 5.965], [7.54, 11.967, 5.37], [6.044, 3.32, 6.04], [8.95, 3.555, 5.756], [8.697, 8.318, 5.269], [8.351, 0.218, 2.322], [12.336, 5.614, 5.183], [10.371, 11.807, 3.31], [3.781, 6.875, 7.23], [8.048, 8.131, 10.215], [9.305, 1.239, 5.988], [7.006, 8.401, 6.977], [9.995, 10.598, 11.306], [7.841, 1.757, 0.696], [10.333, 8.519, 10.07], [11.638, 2.134, 8.92], [10.593, 5.018, 6.617], [7.147, 3.174, 10.346], [5.097, 7.118, 12.199], [10.406, 4.339, 8.844], [3.042, 4.329, 2.044], [8.33, 6.182, 1.367], [1.575, 12.047, 8.108], [5.139, 10.834, 9.298], [0.742, 0.606, 10.216], [9.046, 3.297, 11.763], [7.728, 6.657, 8.43], [7.676, 7.432, 3.361], [1.31, 9.947, 4.311], [10.173, 5.291, 0.068], [4.568, 6.134, 1.946], [3.516, 8.316, 9.999], [2.624, 9.997, 7.785], [7.284, 7.816, 0.065], [10.856, 10.902, 6.948], [11.726, 12.064, 11.896], [11.5, 1.035, 4.964], [5.555, 4.325, 11.659], [11.05, 8.725, 7.732], [8.535, 11.771, 9.741], [7.968, 4.297, 8.436], [6.43, 4.783, 1.413], [10.025, 0.465, 8.129], [1.47, 8.197, 12.151], [3.172, 3.692, 4.393], [4.614, 1.624, 6.725], [4.623, 5.165, 5.592], [5.574, 11.006, 2.326], [3.586, 10.705, 3.848], [8.985, 10.612, 1.181], [3.086, 1.268, 10.897], [9.585, 7.065, 7.016], [7.225, 9.884, 8.951], [7.035, 0.86, 10.996], [5.728, 1.779, 3.904], [4.195, 10.498, 6.044]]}}, "run_times": ["melt and quenches on learned NEPs in LAMMPS, and an anneal on PET-MAD-S 1.6, 6 runs (108 to 112 atoms): 5,377 to 7,640 s each on 4 vCPUs (AMD EPYC).", "r²SCAN+rVV10 relaxation in VASP, 6 runs (108 to 112 atoms): 650 to 1,314 s each on 16 vCPUs (AMD EPYC).", "r²SCAN response to a field in VASP, 4 runs (108 to 112 atoms): 1,835 to 3,854 s each on 16 vCPUs (AMD EPYC, Intel Xeon).", "r²SCAN+rVV10 force constants in VASP, 4 runs (108 to 112 atoms): 859 to 1,162 s each on 16 vCPUs (AMD EPYC).", "r²SCAN+rVV10 elastic constants in VASP, 6 runs (108 to 112 atoms): 1,097 to 1,935 s each on 16 vCPUs (AMD EPYC).", "HSE06 levels in VASP, 4 runs (108 to 112 atoms): 122 to 246 s each on 16 vCPUs (AMD EPYC, Intel Xeon).", "r²SCAN optical spectrum in VASP, 4 runs (108 to 112 atoms): 466 to 1,139 s each on 16 vCPUs (AMD EPYC, Intel Xeon).", "r²SCAN response to a field in VASP (again, by damped steps, as the Born charges had missed their sum rule), 2 runs (108 to 112 atoms): 3,956 to 5,017 s each on 16 vCPUs (AMD EPYC, Intel Xeon)."]}